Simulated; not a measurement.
{"formula": "ZrNbTe3", "space_group": "C2/m", "property": "band gap", "method": {"name": "HSE06, without phonons or spin–orbit coupling, but for the values that name the coupling", "program": "dft", "known_error": "In our tests HSE06 closed several narrow gaps, of up to 0.3 eV, and an optical one of 0.75 eV. A zero can also be false where the real crystal has a lower symmetry."}, "notes": ["The calculation keeps the crystal's symmetry, so it could miss a gap that needs orbitals or charges to order, or atoms to pair."], "values": {"band_gap_eV": 0.0, "band_gap_with_spin_orbit_eV": 0.0}, "structure": {"cell": {"a": 14.675, "b": 3.769, "c": 10.689, "beta": 122.8}, "sites": [["Zr", "4i", 0.079, 0, 0.42], ["Nb", "4i", 0.2587, 0, 0.903], ["Te", "4i", 0.0817, 0, 0.9314], ["Te", "4i", 0.3199, 0, 0.6789], ["Te", "4i", 0.392, 0, 0.3368]], "relaxed_in": "r²SCAN+rVV10", "starting_structure": "a calculated one from the Alexandria database"}, "ground_state": {"method": "r²SCAN+rVV10", "program": "dft", "energy_above_hull_meV_per_atom": 50, "band_gap_eV": 0.0, "band_gap_with_spin_orbit_eV": 0.0, "magnetic_order": "none"}, "notes_on_the_results": {"notes": ["When HSE06 is made self-consistent with spin–orbit coupling, there is still no gap."]}, "run_times": {"this_property": ["HSE06 single point with band energies (10 atoms, 81 k-points, bands at 12 k-points): 39 s on 16 vCPUs (AMD EPYC).", "HSE06 single point (10 atoms, 81 k-points): 20 s on 16 vCPUs (AMD EPYC).", "r²SCAN+SOC single point with band energies (10 atoms, 108 k-points, with a search for the band edges over many further k-points): 27 s on 16 vCPUs (AMD EPYC).", "HSE06+SOC single point with band energies (10 atoms, 81 k-points, bands at 4 k-points): 5.4 min on 32 vCPUs (Intel Xeon).", "r²SCAN single point (10 atoms, 40 k-points): 5 s on 4 vCPUs (AMD EPYC).", "r²SCAN single point (10 atoms, 400 k-points): 9 s on 16 vCPUs (AMD EPYC).", "r²SCAN single point with band energies (10 atoms, 225 k-points, bands at 239 k-points): 31 s on 16 vCPUs (Intel Xeon).", "Together these used 3.5 vCPU-hours."]}}